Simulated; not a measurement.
{"material": "amorphous ZrO₂", "defect": "Sc in place of Zr", "method": "These results are calculated by density functional theory, in the hybrid HSE06 unless a key names another functional. The film is modelled by 6 periodic cells, with no surface, which were chosen from 12 for a low energy and a wide gap. First the learned potential PET-MAD-S 1.6 quenched them from the melt at about 70 K/ps, with springs to keep hot anions from pairing. r²SCAN then aged each by keeping whichever of over 100 local disturbances lowered it, and r²SCAN+rVV10 relaxed it to zero stress. Plain r²SCAN then relaxed its atoms once more. Each site is a random Zr atom of a cell. The film only relaxes about the defect, and isn't melted or annealed with it, so an impurity that was there during growth may be bonded otherwise. Our plane-wave PAW DFT code relaxed each charge at fixed volume and spin, first in r²SCAN (500 eV) from distorted starts and from the neighbouring charges' structures, and then in HSE06 (450 eV) from the best of those, at Γ. Spin–orbit coupling and zero-point motion are left out. Charged cells have Kumagai and Oba's correction, and vertical levels that of Gake et al., both in our own code, with the film's dielectric constants from perturbation theory in r²SCAN, at Γ in one to three of its cells.", "known_error": "In our tests, mostly on vacancies, H and main-group guests in oxides and nitrides, a site's thermodynamic level in HSE06 moved by 0.05 eV in VASP at the same structures (root mean square), by 0.2 in a cell four times as large, and by 0.2 with 60% more starts, which moved a mean of six sites by 0.1. Most hardly moved, and a few by 1 eV or more. Those starts moved HSE06's vertical levels by 0.4 eV, and formation energies in both HSE06 and r²SCAN by 0.2, apart from two sites in Si₃N₄. Where we compared them, HSE06's gaps of such cells lay from about 1.5 eV under measured ones (SiO₂ and AlN) to about 1 over (Nb₂O₅), so whether a level near an edge is in a real film's gap isn't settled.", "check_against_measurements": "In HSE06, eleven vertical levels in amorphous oxides were 0.9 eV from measured absorption, photoemission and detrapping energies (root mean square), which misses our bar of 0.6, though an absorption also has the attraction that these leave out. The error in a change was 1.2 eV, against 2.1 for predicting none. HSE06's thermodynamic levels in two silicate glasses failed against redox potentials in melts: under 80% of pairs were in order, and changes were worse than predicting none. A melt compensates each charge and these cells don't, and the errors follow the defect's charge, by about 1 eV for each unit.", "definitions": "A level is the Fermi level at which two relaxed charges are equal in energy, whatever barrier lies between them. A vertical level keeps the atoms of its first charge, and has no attraction between electron and hole. Each method's edges are its own highest filled and lowest empty levels of the same cell with nothing added. They can be tail states, and they and the film's own traps can lie on the miscoordinated atoms that a fast quench leaves. U is the level at which a charge gains an electron less that at which it loses one. It is given only at sites where every carrier is on or beside the defect, and the spin on the Sc changes in both steps with no bond between anions made or broken, so its mean needn't be the difference of the mean levels. A carrier counts as spread if under about half of it lies in a sphere of 15 atoms' volume. So small a cell can't hold a shallow, hydrogen-like state. A state with no unpaired electron is spin-restricted. Each method has its own state of each charge, which is the lowest that it found, except that one with a spread carrier has to be 0.7 eV lower to count, and one with a carrier trapped elsewhere 0.5 eV. Charges that weren't tried can be lower, as the film itself can trap further carriers. A bond is any contact within 0.45 Å of the covalent radii's sum that no third atom bridges at over 80°. Formation energies have the Fermi level at the method's own valence edge, and exchange atoms with hcp Sc and ω-Zr. They leave out what the glass itself gained, where undoing the defect shows a gain. If the Sc held all the change, its formal valence would be the charge plus 4. An atom's spin or share is that in its Voronoi cell.", "charges_tried": ["0", "−1"], "site": "1 of 6", "place_angstrom": [9.49, 5.68, 6.56], "bonds_of_the_Zr_that_was_there_in_r2scan": "O at 2.07, O at 2.07, O at 2.10, O at 2.14, O at 2.14, O at 2.19, O at 2.38 Å", "the_host_cells_atoms_by_number_of_bonds_in_r2scan": {"O": {"2": 1, "3": 48, "4": 23}, "Zr": {"5": 1, "6": 12, "7": 23}}, "structure_before_relaxing_made_from_the_r2scan_host": {"lattice_angstrom": [[10.781, -0.243, 0.271], [-0.239, 11.402, 0.036], [0.272, 0.034, 10.858]], "positions_angstrom": {"O1": [11.08, 0.84, 10.55], "O2": [0.97, 1.37, 7.25], "O3": [10.12, 6.13, 8.56], "O4": [5.57, 4.63, 1.1], "O5": [1.54, 9.35, 1.35], "O6": [9.0, 8.12, 9.72], "O7": [5.75, 11.24, 7.45], "O8": [2.54, 5.81, 5.42], "O9": [9.94, 6.13, 0.72], "O10": [10.01, 3.56, 1.99], "O11": [0.52, 10.02, 9.43], "O12": [8.1, 4.27, 5.64], "O13": [11.04, 8.69, 3.85], "O14": [5.45, 4.95, 3.89], "O15": [10.36, 9.97, 7.36], "O16": [4.99, 7.62, 0.93], "O17": [-0.52, 7.84, 6.15], "O18": [5.62, 1.86, 1.36], "O19": [8.41, 4.07, 10.84], "O20": [6.07, 11.73, 3.92], "O21": [2.15, 5.17, 8.2], "O22": [10.06, 2.67, 4.63], "O23": [7.68, 6.67, 6.72], "O24": [0.89, 3.88, 10.21], "O25": [4.41, 1.62, 6.08], "O26": [2.54, 5.73, 0.32], "O27": [3.29, 10.88, 4.7], "O28": [9.12, -0.2, 4.6], "O29": [1.23, 0.35, 2.14], "O30": [2.76, -0.11, 10.47], "O31": [3.28, 3.02, 0.6], "O32": [5.83, 7.79, 3.59], "O33": [5.27, 1.02, 9.83], "O34": [-0.43, 5.56, 4.37], "O35": [0.93, 6.89, 2.11], "O36": [8.14, 5.87, 2.97], "O37": [4.39, 6.22, 8.71], "O38": [1.71, 8.08, 8.19], "O39": [9.53, 9.22, 1.45], "O40": [6.79, 6.54, 9.44], "O41": [3.18, 8.34, 5.77], "O42": [7.19, 1.91, 5.92], "O43": [7.02, 2.24, 8.62], "O44": [8.09, 4.61, 8.17], "O45": [1.83, 4.36, 2.76], "O46": [7.95, 9.43, 6.35], "O47": [5.34, 3.95, 9.29], "O48": [3.11, 2.7, 8.68], "O49": [8.62, 0.52, 7.54], "O50": [9.14, 12.41, 2.06], "O51": [3.34, 8.42, 10.37], "O52": [5.46, 3.86, 6.73], "O53": [7.6, 7.27, 0.99], "O54": [1.35, 13.51, 4.16], "O55": [4.26, 8.84, 8.1], "O56": [7.71, 1.47, 0.09], "O57": [8.6, 8.17, 4.15], "O58": [2.2, 3.26, 6.22], "O59": [4.01, -0.4, 2.04], "O60": [6.9, -1.09, 1.78], "O61": [2.76, 11.06, 7.49], "O62": [4.19, 2.66, 3.62], "O63": [8.66, 10.75, 9.94], "O64": [9.89, 2.33, 8.91], "O65": [3.8, 6.16, 2.57], "O66": [6.35, 9.64, 9.93], "O67": [5.17, 6.74, 6.21], "O68": [7.3, 2.79, 3.3], "O69": [0.91, -0.24, 4.74], "O70": [3.38, 8.62, 3.16], "O71": [10.54, 3.9, 6.92], "O72": [5.75, 9.67, 5.21], "Zr73": [6.19, 6.28, 2.16], "Zr74": [4.95, 2.17, 7.93], "Zr75": [7.76, 9.18, 0.33], "Zr76": [7.16, 0.15, 9.12], "Zr77": [3.02, 6.83, 7.28], "Zr78": [8.75, 6.02, 10.06], "Zr79": [9.77, 7.43, 2.54], "Zr80": [0.27, 10.77, 0.55], "Zr81": [10.62, 0.96, 3.77], "Zr82": [2.57, 9.82, 9.11], "Zr83": [2.13, -1.22, 3.24], "Zr84": [5.73, 3.05, 4.8], "Zr85": [5.13, 9.99, 3.16], "Zr86": [10.4, 0.12, 8.64], "Zr87": [6.22, 5.5, 7.68], "Zr88": [3.86, 4.08, 2.33], "Zr89": [1.07, 3.33, 8.03], "Zr90": [9.64, 2.4, 0.26], "Zr91": [5.27, 7.92, 9.79], "Zr92": [7.38, -0.11, 5.74], "Zr93": [3.96, 6.89, 4.46], "Zr94": [7.01, 7.96, 5.35], "Zr95": [8.51, 2.8, 7.26], "Zr96": [2.76, 7.63, 1.37], "Zr97": [10.51, 8.19, 8.39], "Zr98": [3.4, 4.5, 9.7], "Zr99": [1.14, 4.1, 4.72], "Zr100": [0.68, 5.1, 1.08], "Zr101": [4.07, 1.07, 11.47], "Zr102": [4.12, 10.05, 6.43], "Zr103": [8.82, 4.11, 3.72], "Zr104": [6.63, 3.13, 10.69], "Zr105": [2.4, 1.22, 5.74], "Zr106": [7.3, 1.0, 2.21], "Zr107": [9.9, 9.42, 5.4], "Sc108": [9.49, 5.68, 6.56]}}, "gap_in_hse06_ev": 5.28, "gap_in_r2scan_ev": 4.11, "levels": [{"charges": "0/−1", "above_valence_edge_in_hse06_ev": 0.94, "below_conduction_edge_in_hse06_ev": 4.34, "above_valence_edge_in_r2scan_ev": 0.26, "notes_on_hse06": ["Here the spin changes on the atoms beside the Sc, and hardly on the Sc itself."]}], "vertical_levels": [{"from_charge": "0", "to_charge": "−1", "above_valence_edge_in_hse06_ev": 2.56, "below_conduction_edge_in_hse06_ev": 2.72}], "states_in_hse06": [{"charge": "0", "unpaired_electrons": 1, "carriers": "on or beside the defect", "lowest_of_the_charges_tried_at_fermi_levels": "below 0.94 eV", "formation_energy_in_r2scan_ev": 2.51, "bonds_of_the_added_Sc": "O at 2.03, O at 2.03, O at 2.09, O at 2.10, O at 2.15, O at 2.40, O at 2.61 Å", "atoms_with_most_spin": [{"atom": "O12", "spin": 0.71, "from_the_added_atom_angstrom": 2.6, "bonds": "Zr at 2.18, Zr at 2.27, Zr at 2.46, Sc at 2.61 Å"}, {"atom": "O42", "spin": 0.2, "from_the_added_atom_angstrom": 4.5, "bonds": "Zr at 2.09, Zr at 2.10, Zr at 2.21 Å"}], "other_minima": [{"uncorrected_energy_over_this_in_hse06_ev": 0.57, "unpaired_electrons": 1}], "unpaired_electrons_tried_in_either_method": [1], "starts": {"HSE06": 3, "r²SCAN": 8}, "largest_force_ev_per_angstrom": 0.016, "relaxed_positions_of_atoms_that_moved_over_0.15_angstrom": {"O12": [7.87, 4.04, 5.56], "O23": [7.68, 6.41, 6.4], "O40": [6.82, 6.61, 9.3]}}, {"charge": "−1", "unpaired_electrons": 0, "lowest_of_the_charges_tried_at_fermi_levels": "above 0.94 eV", "formation_energy_in_r2scan_ev": 2.77, "correction_included_in_hse06_ev": 0.15, "bonds_of_the_added_Sc": "O at 2.06, O at 2.08, O at 2.10, O at 2.15, O at 2.18, O at 2.25, O at 2.44 Å", "unpaired_electrons_tried_in_either_method": [0], "starts": {"HSE06": 1, "r²SCAN": 7}, "largest_force_ev_per_angstrom": 0.032}]}